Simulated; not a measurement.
{"formula": "CuZn4Al", "space_group": "Fmmm", "property": "optical response and colour of a metal", "method": {"name": "r²SCAN", "program": "dft", "known_error": "In our tests on 21 metals, its reflectance near 633 nm missed the measured one by 4 percentage points in the median, but by 19 to 28 in copper, TiN and AuAl₂, and in an earlier test by 38 in VN."}, "notes": ["The spectrum is that of independent particles, without local fields or spin–orbit coupling. The free electrons' damping isn't calculated, but taken as 0.1 eV. The transitions between bands are smeared by 0.1 eV, and their lifetimes, which would smooth peaks and dips, are left out.", "A reflectance is a flat surface's at normal incidence, and the colour is that of its mirror reflection in daylight. They and ε are means over polarisations. The film is free-standing and has that mean ε, and the sunlight is AM1.5G. The sphere is far smaller than the wavelength, and a value for a range is a mean over photon energy.", "The lowest plasmon is taken as the first energy at which ε₁ rises through zero with an ε₂ under 2, or under 5 if that zero is sharp. The strongest peak of energy loss can lie far higher. Over 8 eV ε₁ often grazes zero, so the plasmon can be many eV wide, and another zero could have counted. Its energy hasn't been tested against measurement."], "structure": {"cell": {"a": 8.506, "b": 8.919, "c": 9.478}, "sites": [["Cu", "8f", 0.25, 0.25, 0.25], ["Zn", "16m", 0, 0.1457, 0.1431], ["Zn", "16n", 0.1582, 0, 0.3622], ["Al", "8e", 0.25, 0.25, 0]], "relaxed_in": "r²SCAN", "starting_structure": "a calculated one from the Alexandria database"}, "values": {"unscreened_plasma_energy_of_free_electrons_eV": 6.27, "least_unscreened_plasma_energy_over_polarisations_eV": 5.74, "polarisation_of_plasmon_and_onset": "along b", "lowest_plasmon_eV": 12.74, "interband_onset_eV": null, "reflectance_percent": {"450 nm": 76, "550 nm": 77, "633 nm": 76, "650 nm": 75}, "permittivity_at_633_nm": {"ε1": -23, "ε2": 37}, "interband_ε2": {"0.5 eV": 87, "0.75 eV": 72, "1 eV": 55, "1.25 eV": 46, "1.5 eV": 38, "2 eV": 35, "3 eV": 12, "5 eV": 3.7}, "plasmonic_quality_−ε1/ε2_at_633_nm": 0.61, "colour_CIELAB": {"L*": 90, "a*": -1, "b*": 0, "C*": 1}, "sunlight_absorbed_by_an_opaque_piece_percent": 24, "daylight_through_a_10_nm_film_percent": 11, "width_of_hyperbolic_range_eV": 0.0, "absorption_of_a_small_sphere_in_water_um2_per_um3": {"400 to 700 nm": 7.8, "700 to 1350 nm": 2.6}, "mean_interband_ε2_from_800_to_2500_nm": 58}, "ground_state": {"method": "r²SCAN", "program": "dft", "energy_above_hull_meV_per_atom": 79, "magnetic_order": "none"}, "notes_on_the_results": {"notes": ["The free electrons' plasma energy is 6.27 eV (6.3 along a, 6.8 along b and 5.7 along c). The plasmon is given for light polarised along b, where the crystal conducts best. With the transitions between bands, the lowest plasmon lies at 12.74 eV, where that polarisation's ε₁ rises through zero and ε₂, with the free electrons' part, is 0.79.", "For light polarised along b, the ε₂ of the transitions between bands is already over 1 at 0.3 eV, the lowest energy that is looked at, so no onset is given. A clear window, in which it stays under 1 just above the plasmon, is looked for only where the plasmon lies under 5 eV.", "At 633 nm, depending on the polarisation, it reflects 78% along a, 75% along b and 74% along c, a contrast of 4 points.", "The absorption of a small sphere of it in water has no strong, clear peak between 0.5 and 5 eV, but rises to 98 μm² per μm³ by 5 eV. The sphere's plasmon needs ε₁ near −3.5 and a small ε₂.", "From 1.36 eV to 1.77 eV, ε₁ is negative for one polarisation and positive for another. But to count as hyperbolic it has to be larger in size than ε₂ in both, and no such range is 0.05 eV wide. Within that stretch it comes nearest at 1.56 eV, where ε is −25 + 45i along a, −28 + 32i along b and 12 + 43i along c."]}, "run_times": {"this_property": ["r²SCAN single point with independent-particle optics (12 atoms, 7×7×7 k-mesh, 128 bands, k·p interpolation between the k-points): 2.3 min on 4 vCPUs (Intel Xeon)."]}}